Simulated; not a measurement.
{"series": "Core levels after adsorption of HNEt2 on hydroxylated crystalline oxides", "what_changes": "the oxide", "about": "These values are gathered from the members' own records, and the series may have further members that aren't given here. A pair of members is compared in the methods that have both. The methods disagree on it if two put it in opposite orders, each by more than any stated margin, and it's otherwise too close to tell if one is within that margin. Signs are counted likewise. A percentage is null where the mean size is within the margin. Agreement between methods doesn't show that they're right.", "quantities": [{"quantity": "N 1s binding energy from the clean face's vacuum level, in eV", "methods_and_checks": ["Plane-wave PAW DFT in VASP 6.6.1, as the difference of total energies with and without a core hole, corrected on a surface for the hole's periodic images. Each functional takes the same structure, which r²SCAN+rVV10 in our DFT code relaxed, mostly from a learned potential's proposal. Each element's binding energies are tied to one measured line, so the functionals' agreement on their size shows little, and it's their changes between members that test them. The runs have a frozen core, and on our test molecules r²SCAN's 2p shifts of Al, Si, P and S were on average 6 to 7% larger than all-electron PySCF's, by up to 0.6 eV, and some metals' were off by as large a share or more. A small shift whose initial- and final-state parts nearly cancel can be off by a larger one. A member with unlike atoms of an element gives the sort that its note names. Unless the quantity names an element, that atom can be of another element from one member to the next, as the one that binds comes first. Outside metals each face has its own zero, its vacuum level, so a change of binding energy between faces includes that of their potentials, and spectra wouldn't show it as it stands. Members can differ in their site and coverage, and their own records have the known errors."], "members": [{"member": "α-cristobalite SiO₂(101) with 4.9 single silanols per nm²", "note": "1s of N in HNEt2 (which has no bond to the surface), bonded to H and 2 C; its sort is unchecked against measurements", "r²SCAN": 405.21, "HSE06": 405.24, "PBEsol": 405.29}, {"member": "hydroxylated monoclinic HfO₂(-111), with 2.3 terminal OH and 2.3 bridging OH per nm²", "note": "1s of N in HNEt2, bonded to H and 2 C, and to Hf of the surface; its sort is unchecked against measurements", "r²SCAN": 404.3, "HSE06": 404.38, "PBEsol": 404.37}], "agreement": {"margin": 0.1, "all methods": {"on_each_member's_sign": {"agree": 2, "disagree": 0}, "on_each_pair's_order": {"agree": 1, "disagree": 0}}, "HSE06 against r²SCAN": {"on_each_member's_sign": {"agree": 2, "disagree": 0}, "on_each_pair's_order": {"agree": 1, "disagree": 0}, "mean_difference": 0.055, "mean_absolute_difference_as_percent_of_the_mean_size": 0.0, "mean_absolute_difference_in_changes_between_members_as_percent_of_their_mean_size": 5.5}, "PBEsol against r²SCAN": {"on_each_member's_sign": {"agree": 2, "disagree": 0}, "on_each_pair's_order": {"agree": 1, "disagree": 0}, "mean_difference": 0.075, "mean_absolute_difference_as_percent_of_the_mean_size": 0.0, "mean_absolute_difference_in_changes_between_members_as_percent_of_their_mean_size": 1.1}}}, {"quantity": "shift from free HNEt2's N bonded to H and 2 C, in eV", "methods_and_checks": ["Plane-wave PAW DFT in VASP 6.6.1, as the difference of total energies with and without a core hole, corrected on a surface for the hole's periodic images. Each functional takes the same structure, which r²SCAN+rVV10 in our DFT code relaxed, mostly from a learned potential's proposal. Each element's binding energies are tied to one measured line, so the functionals' agreement on their size shows little, and it's their changes between members that test them. The runs have a frozen core, and on our test molecules r²SCAN's 2p shifts of Al, Si, P and S were on average 6 to 7% larger than all-electron PySCF's, by up to 0.6 eV, and some metals' were off by as large a share or more. A small shift whose initial- and final-state parts nearly cancel can be off by a larger one. A member with unlike atoms of an element gives the sort that its note names. Unless the quantity names an element, that atom can be of another element from one member to the next, as the one that binds comes first. Outside metals each face has its own zero, its vacuum level, so a change of binding energy between faces includes that of their potentials, and spectra wouldn't show it as it stands. Members can differ in their site and coverage, and their own records have the known errors."], "members": [{"member": "α-cristobalite SiO₂(101) with 4.9 single silanols per nm²", "note": "1s of N in HNEt2 (which has no bond to the surface), bonded to H and 2 C; counted from free HNEt2's N bonded to H and 2 C; its sort is unchecked against measurements", "r²SCAN": 0.77, "HSE06": 0.77, "PBEsol": 0.75}, {"member": "hydroxylated monoclinic HfO₂(-111), with 2.3 terminal OH and 2.3 bridging OH per nm²", "note": "1s of N in HNEt2, bonded to H and 2 C, and to Hf of the surface; counted from free HNEt2's N bonded to H and 2 C; its sort is unchecked against measurements", "r²SCAN": -0.14, "HSE06": -0.09, "PBEsol": -0.17}], "agreement": {"margin": 0.1, "all methods": {"on_each_member's_sign": {"agree": 1, "disagree": 0, "too_close_to_tell": 1}, "on_each_pair's_order": {"agree": 1, "disagree": 0}}, "HSE06 against r²SCAN": {"on_each_member's_sign": {"agree": 1, "disagree": 0, "too_close_to_tell": 1}, "on_each_pair's_order": {"agree": 1, "disagree": 0}, "mean_difference": 0.025, "mean_absolute_difference_as_percent_of_the_mean_size": 5.5, "mean_absolute_difference_in_changes_between_members_as_percent_of_their_mean_size": 5.5}, "PBEsol against r²SCAN": {"on_each_member's_sign": {"agree": 2, "disagree": 0}, "on_each_pair's_order": {"agree": 1, "disagree": 0}, "mean_difference": -0.025, "mean_absolute_difference_as_percent_of_the_mean_size": 5.5, "mean_absolute_difference_in_changes_between_members_as_percent_of_their_mean_size": 1.1}}}, {"quantity": "C 1s binding energy from the clean face's vacuum level, in eV", "methods_and_checks": ["Plane-wave PAW DFT in VASP 6.6.1, as the difference of total energies with and without a core hole, corrected on a surface for the hole's periodic images. Each functional takes the same structure, which r²SCAN+rVV10 in our DFT code relaxed, mostly from a learned potential's proposal. Each element's binding energies are tied to one measured line, so the functionals' agreement on their size shows little, and it's their changes between members that test them. The runs have a frozen core, and on our test molecules r²SCAN's 2p shifts of Al, Si, P and S were on average 6 to 7% larger than all-electron PySCF's, by up to 0.6 eV, and some metals' were off by as large a share or more. A small shift whose initial- and final-state parts nearly cancel can be off by a larger one. A member with unlike atoms of an element gives the sort that its note names. Unless the quantity names an element, that atom can be of another element from one member to the next, as the one that binds comes first. Outside metals each face has its own zero, its vacuum level, so a change of binding energy between faces includes that of their potentials, and spectra wouldn't show it as it stands. Members can differ in their site and coverage, and their own records have the known errors."], "members": [{"member": "α-cristobalite SiO₂(101) with 4.9 single silanols per nm²", "note": "1s of C in HNEt2 (which has no bond to the surface), bonded to 2 H, N and C; its sort is unchecked against measurements", "r²SCAN": 291.43, "HSE06": 291.46, "PBEsol": 291.42}, {"member": "hydroxylated monoclinic HfO₂(-111), with 2.3 terminal OH and 2.3 bridging OH per nm²", "note": "1s of C in HNEt2, bonded to 2 H, N and C; its sort is unchecked against measurements", "r²SCAN": 290.72, "HSE06": 290.77, "PBEsol": 290.7}], "agreement": {"margin": 0.1, "all methods": {"on_each_member's_sign": {"agree": 2, "disagree": 0}, "on_each_pair's_order": {"agree": 1, "disagree": 0}}, "HSE06 against r²SCAN": {"on_each_member's_sign": {"agree": 2, "disagree": 0}, "on_each_pair's_order": {"agree": 1, "disagree": 0}, "mean_difference": 0.04, "mean_absolute_difference_as_percent_of_the_mean_size": 0.0, "mean_absolute_difference_in_changes_between_members_as_percent_of_their_mean_size": 2.8}, "PBEsol against r²SCAN": {"on_each_member's_sign": {"agree": 2, "disagree": 0}, "on_each_pair's_order": {"agree": 1, "disagree": 0}, "mean_difference": -0.015, "mean_absolute_difference_as_percent_of_the_mean_size": 0.0, "mean_absolute_difference_in_changes_between_members_as_percent_of_their_mean_size": 1.4}}}, {"quantity": "shift from free HNEt2's C bonded to 2 H, N and C, in eV", "methods_and_checks": ["Plane-wave PAW DFT in VASP 6.6.1, as the difference of total energies with and without a core hole, corrected on a surface for the hole's periodic images. Each functional takes the same structure, which r²SCAN+rVV10 in our DFT code relaxed, mostly from a learned potential's proposal. Each element's binding energies are tied to one measured line, so the functionals' agreement on their size shows little, and it's their changes between members that test them. The runs have a frozen core, and on our test molecules r²SCAN's 2p shifts of Al, Si, P and S were on average 6 to 7% larger than all-electron PySCF's, by up to 0.6 eV, and some metals' were off by as large a share or more. A small shift whose initial- and final-state parts nearly cancel can be off by a larger one. A member with unlike atoms of an element gives the sort that its note names. Unless the quantity names an element, that atom can be of another element from one member to the next, as the one that binds comes first. Outside metals each face has its own zero, its vacuum level, so a change of binding energy between faces includes that of their potentials, and spectra wouldn't show it as it stands. Members can differ in their site and coverage, and their own records have the known errors."], "members": [{"member": "α-cristobalite SiO₂(101) with 4.9 single silanols per nm²", "note": "1s of C in HNEt2 (which has no bond to the surface), bonded to 2 H, N and C; counted from free HNEt2's C bonded to 2 H, N and C; its sort is unchecked against measurements", "r²SCAN": 0.18, "HSE06": 0.19, "PBEsol": 0.13}, {"member": "hydroxylated monoclinic HfO₂(-111), with 2.3 terminal OH and 2.3 bridging OH per nm²", "note": "1s of C in HNEt2, bonded to 2 H, N and C; counted from free HNEt2's C bonded to 2 H, N and C; its sort is unchecked against measurements", "r²SCAN": -0.53, "HSE06": -0.5, "PBEsol": -0.59}], "agreement": {"margin": 0.1, "all methods": {"on_each_member's_sign": {"agree": 2, "disagree": 0}, "on_each_pair's_order": {"agree": 1, "disagree": 0}}, "HSE06 against r²SCAN": {"on_each_member's_sign": {"agree": 2, "disagree": 0}, "on_each_pair's_order": {"agree": 1, "disagree": 0}, "mean_difference": 0.02, "mean_absolute_difference_as_percent_of_the_mean_size": 5.6, "mean_absolute_difference_in_changes_between_members_as_percent_of_their_mean_size": 2.8}, "PBEsol against r²SCAN": {"on_each_member's_sign": {"agree": 2, "disagree": 0}, "on_each_pair's_order": {"agree": 1, "disagree": 0}, "mean_difference": -0.055, "mean_absolute_difference_as_percent_of_the_mean_size": 15.5, "mean_absolute_difference_in_changes_between_members_as_percent_of_their_mean_size": 1.4}}}, {"quantity": "shift from free HNEt2's C bonded to 3 H and C, in eV", "methods_and_checks": ["Plane-wave PAW DFT in VASP 6.6.1, as the difference of total energies with and without a core hole, corrected on a surface for the hole's periodic images. Each functional takes the same structure, which r²SCAN+rVV10 in our DFT code relaxed, mostly from a learned potential's proposal. Each element's binding energies are tied to one measured line, so the functionals' agreement on their size shows little, and it's their changes between members that test them. The runs have a frozen core, and on our test molecules r²SCAN's 2p shifts of Al, Si, P and S were on average 6 to 7% larger than all-electron PySCF's, by up to 0.6 eV, and some metals' were off by as large a share or more. A small shift whose initial- and final-state parts nearly cancel can be off by a larger one. A member with unlike atoms of an element gives the sort that its note names. Unless the quantity names an element, that atom can be of another element from one member to the next, as the one that binds comes first. Outside metals each face has its own zero, its vacuum level, so a change of binding energy between faces includes that of their potentials, and spectra wouldn't show it as it stands. Members can differ in their site and coverage, and their own records have the known errors."], "members": [{"member": "α-cristobalite SiO₂(101) with 4.9 single silanols per nm²", "note": "1s of C in HNEt2 (which has no bond to the surface), bonded to 3 H and C; counted from free HNEt2's C bonded to 3 H and C; its sort is unchecked against measurements", "r²SCAN": -0.05, "HSE06": -0.05, "PBEsol": -0.09}, {"member": "hydroxylated monoclinic HfO₂(-111), with 2.3 terminal OH and 2.3 bridging OH per nm²", "note": "1s of C in HNEt2, bonded to 3 H and C; counted from free HNEt2's C bonded to 3 H and C; its sort is unchecked against measurements", "r²SCAN": -0.86, "HSE06": -0.85, "PBEsol": -0.93}], "agreement": {"margin": 0.1, "all methods": {"on_each_member's_sign": {"agree": 1, "disagree": 0, "too_close_to_tell": 1}, "on_each_pair's_order": {"agree": 1, "disagree": 0}}, "HSE06 against r²SCAN": {"on_each_member's_sign": {"agree": 1, "disagree": 0, "too_close_to_tell": 1}, "on_each_pair's_order": {"agree": 1, "disagree": 0}, "mean_difference": 0.005, "mean_absolute_difference_as_percent_of_the_mean_size": 1.1, "mean_absolute_difference_in_changes_between_members_as_percent_of_their_mean_size": 1.2}, "PBEsol against r²SCAN": {"on_each_member's_sign": {"agree": 1, "disagree": 0, "too_close_to_tell": 1}, "on_each_pair's_order": {"agree": 1, "disagree": 0}, "mean_difference": -0.055, "mean_absolute_difference_as_percent_of_the_mean_size": 12.1, "mean_absolute_difference_in_changes_between_members_as_percent_of_their_mean_size": 3.7}}}]}